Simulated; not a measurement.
{"property": "segregation of a dopant, solute or vacancy to a planar fault", "host": "Au", "host_structure": "fcc", "fault": "intrinsic stacking fault on (1 1 1)", "guest": "Ir on a site of Au", "series": ["Guests on sites of Au at the intrinsic stacking fault on (1 1 1) in fcc Au"], "definition": "A segregation energy is that of the cell with the guest at a site, less that with it at the reference, 13.1 Å from the fault's middle. A negative one means that the fault binds the guest.", "method": "r²SCAN in VASP 6.6.1, with plane waves and PAW, in a fixed periodic cell of 132 sites, in which the faults lie 26 Å apart and the guest 10.1 Å from its images. The learned potential PET-MAD, which knows no charge, relaxed 15 starts, with the guest or its neighbours pushed off each site. r²SCAN relaxed every atom, from each ideal site, with no shake to break a start's symmetry. It took the PAW files Au and Ir_sv_GW, and our own optimiser moved the atoms. Any Bader charges are critic2's, on VASP's grid, and any moments are within the PAW spheres. The plane waves had a cutoff of 400 eV, with Gaussian smearing of 0.2 eV, and energies are taken to zero width. It was relaxed on 4×4×1 k-points, and its energy is on 6×6×2. Each final structure was run with and without spin, on the coarser mesh, and the lower state kept. PBEsol and RPBE repeated the main sites as single points on r²SCAN's structures, at 400 and 400 eV. The structures were scaled by 0.989 for PBEsol and 1.017 for RPBE, which brings the pure host to that functional's own volume. There is no spin–orbit coupling, and no vibration or temperature. Neighbours are listed out to 3.56 Å, or to 1.22 times the nearest one's distance if that is more. The clean fault's and the perfect crystal's values are from smaller cells, with their own meshes and cutoffs.", "known_errors": "No segregation energy has been checked directly. The changes that they imply in an intrinsic fault's energy missed their check against four measured alloys of Cu and Ag, with 5 to 10% of solute: all fell, as measured, but the median error was 75% (8 mJ/m²), and the three of Cu fell too far. Wider or longer cells, or denser k-meshes, moved the energies of ten substitutional solutes in nonmagnetic elemental metals by 0.005 eV (5%) on average, and at most by 0.02. Larger cells weren't tried in compounds. A search with three times the starts and no symmetry changed one of 13 cases drawn at random, none of them an interstitial, by over 0.01 eV. That was Ni in TiN, by 0.06, which can leave its site in several directions. A metal's expansion is an estimate, corrected by the finer mesh's stress and a guessed stiffness, and can differ by 0.05 Å from its relaxed structure's. Any checks and tests that are quoted were made in another program, our DFT code, on like cells. On six nonmagnetic solutes in metals, the two programs' segregation energies differed on average by 0.005 eV (6%) in r²SCAN, and 0.006 (9%) in PBEsol and RPBE.", "segregation_energy_on_the_site_nearest_the_fault's_middle_eV": {"r2SCAN": 0.099, "PBEsol": 0.104, "RPBE": 0.083}, "agreement": "The methods agree on the sign. They span 0.021, or 22% of their mean size.", "lowest_site_near_the_fault": {"height_ang": -5.98, "segregation_energy_eV": {"r2SCAN": 0.008, "PBEsol": 0.007, "RPBE": 0.006}}, "sites": [{"height_ang": -1.2, "segregation_energy_eV": {"r2SCAN": 0.099, "PBEsol": 0.104, "RPBE": 0.083}, "r2SCAN": {"without_the_guest": {"stacking": "hexagonal", "neighbours_ang": "6 Au at 2.918, 3 Au at 2.926, 3 Au at 2.936"}, "neighbours_ang": "9 Au at 2.877, 3 Au at 2.899", "move_off_the_site_ang": 0.01, "bader_charge_e": 0.0, "segregation_on_the_coarser_mesh_eV": 0.058}}, {"height_ang": -3.59, "segregation_energy_eV": {"r2SCAN": 0.046, "PBEsol": 0.05, "RPBE": 0.039}, "r2SCAN": {"without_the_guest": {"stacking": "cubic", "neighbours_ang": "9 Au at 2.918, 3 Au at 2.926"}, "neighbours_ang": "3 Au at 2.864, 6 Au at 2.879, 3 Au at 2.885", "move_off_the_site_ang": 0.01, "bader_charge_e": 0.0, "segregation_on_the_coarser_mesh_eV": 0.036}}, {"height_ang": -5.98, "segregation_energy_eV": {"r2SCAN": 0.008, "PBEsol": 0.007, "RPBE": 0.006}, "r2SCAN": {"without_the_guest": {"stacking": "cubic", "neighbours_ang": "12 Au at 2.918"}, "neighbours_ang": "6 Au at 2.871, 6 Au at 2.880", "move_off_the_site_ang": 0.0, "bader_charge_e": 0.0, "segregation_on_the_coarser_mesh_eV": 0.01}}, {"height_ang": -10.74, "segregation_energy_eV": {"r2SCAN": 0.001}, "r2SCAN": {"without_the_guest": {"stacking": "cubic", "neighbours_ang": "12 Au at 2.918"}, "neighbours_ang": "6 Au at 2.872, 6 Au at 2.880", "move_off_the_site_ang": 0.0, "bader_charge_e": 0.0, "segregation_on_the_coarser_mesh_eV": 0.001}}, {"height_ang": -13.13, "role": "the reference", "stands_at_eV": 0.0, "r2SCAN": {"without_the_guest": {"stacking": "cubic", "neighbours_ang": "12 Au at 2.918"}, "neighbours_ang": "6 Au at 2.872, 6 Au at 2.880", "move_off_the_site_ang": 0.0, "bader_charge_e": 0.0}}], "change_in_the_fault's_energy_for_each_percent_of_those_sites_mJ_per_m2": {"about": "It's an estimate for dilute guests spread at random, with no segregation. One part sums the energies on the 6 atomic planes of Au nearest the fault, and is uncertain by about 0.7, from the reference alone. The other is from the fault's own stress, as each per cent changes the lattice by −0.072%, taken as alike along all axes.", "r2SCAN": 5.5, "its_parts": {"from_the_sites": 6.7, "from_the_lattice": -1.2}}, "relaxation_volume_at_the_reference_from_the_cell's_pressure_r2SCAN_ang3": -3.8, "clean_fault_r2SCAN": {"energy_mJ_per_m2": 30.9, "expansion_along_the_normal_ang": 0.04, "volume_for_each_site_ang3": 17.6}, "perfect_crystal_r2SCAN": {"space_group": "Fm-3m (225)", "unstrained_cell_to_which_the_indices_refer": {"a_ang": 4.127, "b_ang": 4.127, "c_ang": 4.127, "alpha": 90.0, "beta": 90.0, "gamma": 90.0}, "bulk_modulus_at_fixed_shape_and_sites_GPa": 155}, "structures_r2SCAN": {"about": "The atoms are those nearest the guest, in Å from it, with z along the fault's normal.", "cell_ang": [[8.754, -5.054, 0.0], [0.0, 10.108, 0.0], [0.0, 0.0, 26.255]], "at_a_height_of_-1.2_ang": ["Ir 0.000 0.000 0.000", "Au 1.438 0.830 -2.349", "Au 0.000 -1.661 -2.349", "Au -1.438 0.830 -2.349", "Au 1.433 2.495 0.013", "Au 2.877 -0.007 0.013", "Au -1.445 -2.488 0.013", "Au 1.445 -2.488 0.013", "Au -2.877 -0.007 0.013", "Au -1.433 2.495 0.013", "Au 1.431 0.826 2.382", "Au 0.000 -1.652 2.382", "Au -1.431 0.826 2.382", "Au -2.942 -1.698 -2.389", "Au 2.942 -1.698 -2.389", "Au 0.000 3.397 -2.389", "Au -2.946 -1.701 2.425", "Au 2.946 -1.701 2.425", "Au 0.000 3.401 2.425", "Au 0.000 0.000 4.803", "Au 2.903 3.366 -2.368", "Au 4.366 0.831 -2.368", "Au -1.463 -4.197 -2.368", "Au 1.463 -4.197 -2.368", "Au -4.366 0.831 -2.368", "Au -2.903 3.366 -2.368", "Au -1.460 -0.843 -4.749", "Au 0.000 1.686 -4.749", "Au 1.460 -0.843 -4.749", "Au 4.374 2.525 0.013"], "at_the_reference": ["Ir 0.000 0.000 0.000", "Au 1.437 0.830 -2.344", "Au -1.437 -0.830 2.344", "Au 1.437 -0.830 2.344", "Au 0.000 -1.659 -2.344", "Au 0.000 1.659 2.344", "Au -1.437 0.830 -2.344", "Au 1.440 2.494 0.000", "Au 2.880 0.000 0.000", "Au -1.440 -2.494 0.000", "Au 1.440 -2.494 0.000", "Au -2.880 0.000 0.000", "Au -1.440 2.494 0.000", "Au 2.944 1.700 2.393", "Au -2.944 -1.700 -2.393", "Au 0.000 -3.399 2.393", "Au 2.944 -1.700 -2.393", "Au -2.944 1.700 2.393", "Au 0.000 3.399 -2.393", "Au -4.366 -0.829 2.371", "Au 2.901 3.366 -2.371", "Au -2.901 -3.366 2.371", "Au 4.366 0.829 -2.371", "Au -1.465 -4.196 -2.371", "Au 2.901 -3.366 2.371", "Au 1.465 -4.196 -2.371", "Au 4.366 -0.829 2.371", "Au -4.366 0.829 -2.371", "Au -1.465 4.196 2.371", "Au -2.901 3.366 -2.371"]}, "run_times": ["r²SCAN relaxation of the perfect crystal, in VASP (1 atoms): 424 s on 16 vCPUs (AMD EPYC).", "r²SCAN relaxation of a fault, with single points of it and of the perfect crystal, in VASP (11 atoms): 1,993 s on 32 vCPUs (AMD EPYC).", "a search of a guest's sites and forms on the learned potential PET-MAD (132 atoms): 60 s on 16 vCPUs (AMD EPYC).", "r²SCAN runs of the wide cell without a guest, in VASP, 2 runs (132 atoms): 4,902 to 7,513 s each on 32 vCPUs (AMD EPYC, Intel Xeon).", "r²SCAN relaxation and single point of a guest at one site, in VASP, 5 runs (132 atoms): 8,537 to 14,795 s each on 32 vCPUs (AMD EPYC, Intel Xeon).", "PBEsol search for the perfect crystal's volume, in VASP (1 atoms): 59 s on 16 vCPUs (Intel Xeon).", "PBEsol single points on r²SCAN's structures, in VASP, 4 runs (132 atoms): 4,363 to 5,646 s each on 32 vCPUs (AMD EPYC).", "RPBE search for the perfect crystal's volume, in VASP (1 atoms): 77 s on 16 vCPUs (Intel Xeon).", "RPBE single points on r²SCAN's structures, in VASP, 4 runs (132 atoms): 6,276 to 7,347 s each on 32 vCPUs (AMD EPYC, Intel Xeon)."]}